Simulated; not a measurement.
{"formula": "SrZrO3", "space_group": "I4/mcm", "property": "point defect", "of": {"defect": "Sm on Sr's site"}, "method": {"name": "r²SCAN supercell at one k-point, searched from several starting structures in PBEsol, corrected for its size, and set against HSE06's band edges, with the 4f electrons of Sm held in the core, as many as Sm³⁺ has", "program": "VASP 6.6.1, with our DFT code for the band edges and the permittivity, and pydefect 0.10.1 for the correction", "known_error": "This sort of defect wasn't checked systematically, but donors' levels deeper than 0.1 eV were 0.4 eV from measured ones on average, and anion vacancies' 0.6 eV; any level at which the 4f shell of Sm gains or loses an electron is missing, and so is any charge that needs one; formation energies were 0.5 eV off for Schottky and Frenkel pairs, nearly all in halides, and a like calculation of neutral oxygen vacancies was 0.8 eV off."}, "notes": ["Charges from +1 to −1 were calculated, in a supercell of 60 atoms whose images lie 10.0 Å apart. There, at one mean-value k-point, away from Γ, VASP relaxed nine defect structures with PBEsol, and then, with r²SCAN, the best at each charge that the defect held. A relaxation stops, often at its first step in the second functional, once it is predicted to gain under 4 meV more in the first or 8 meV in the second, and that gain is counted. One that runs out of steps may have up to 50 meV left. The size correction (after Kumagai and Oba) uses a static permittivity of 30 to 52 by axis.", "The remaining notes are on the crystal's structure and ground state.", "A real form can lie above another if it is made at high pressure or temperature. DFT can also misrank two forms, as r²SCAN puts rutile above anatase, and hcp Co above bcc.", "The gap in r²SCAN is typically 20 to 30% too narrow, by our tests."], "caution": "Some of these results are doubtful; see the notes after them.", "structure": {"cell": {"a": 5.771, "c": 8.358}, "sites": [["Sr", "4b", 0, 0.5, 0.25], ["Zr", "4c", 0, 0, 0], ["O", "4a", 0, 0, 0.25], ["O", "8h", 0.192, 0.692, 0]], "relaxed_in": "r²SCAN", "starting_structure": "a calculated one from the Materials Project"}, "values": {"host_band_gap_eV": 5.22, "stable_charges": [1, 0], "transition_levels": [{"charges": "+1/0", "above_valence_band_eV": 5.22, "below_conduction_band_eV": 0.01, "kind": "shallow donor"}], "formation_energy_with_fermi_level_at_valence_band_top_eV": {"+1": -4.27, "0": 0.95}, "formation_energy_with_fermi_level_in_mid_gap_eV": -1.66, "growth_for_these_energies": {"favours_the_defect": "most", "chemical_potentials_from_elements_at_0_K_eV": {"Sm": -0.8, "Sr": -0.72}, "in_equilibrium_with": ["solid Sm₂O₃ from the Materials Project", "solid Zr₂O from OQMD", "solid Sm₄Zr₃O₁₂ (structure by analogy)"]}}, "ground_state": {"method": "r²SCAN", "program": "our DFT code", "energy_above_hull_meV_per_atom": 10, "magnetic_order": "none"}, "notes_on_the_results": {"notes": ["The perfect crystal gains by a distortion that a defect or a carrier set off in another calculation, so it is probably unstable at 0 K, and these numbers are for the undistorted form.", "Aligned by the mean electrostatic potential, HSE06's valence-band top lies 0.71 eV below r²SCAN's, and its conduction-band bottom 0.29 eV above r²SCAN's, whose gap is 4.22 eV with the supercell's settings. Unless it is said below, a deep level stays put while those edges move, so its depth changes by that edge's shift.", "The level (+1/0) is shallow: no deeper state of its electron was found by a search that began in PBEsol, and a hydrogen-like model with a calculated band mass of 0.77 free-electron masses binds it by under 0.01 eV.", "At a charge of +1, it has 6 O at 2.38 to 2.61 Å, where Sr had 8 O at 2.61 to 2.89 Å (of which 2 O are now 3.22 to 3.25 Å away).", "The 4f electrons of Sm are held in the core, so any band edge, level or trapping that they would bring is left out. At a charge of −1 the extra electrons spread widely from each of the search's usual starting structures that settled in PBEsol, whose conduction band lies too low. So four distorted starting structures were relaxed again at a k-point where that band lies 0.14 eV higher. The lowest structure that kept those electrons localised was relaxed in r²SCAN at the usual k-point, but gave no such state there. A DX centre isn't ruled out.", "O₂ is taken as no richer than at 1000 K and 1 bar, and all else is at 0 K. With the Fermi level less than 4.27 eV above the valence-band top its energy is below zero, so it would form until it had pushed the Fermi level back.", "Only the nearest neighbours are listed, so longer bonds may be left out. HSE06 often makes so wide a gap too narrow, by a few tenths of an eV or, in the widest, by over 2 eV, so levels may lie further from one edge or both than is given, and one just inside the true gap may be missed. The edges' error also passes into the formation energies of charged states, and of those with a shallow or localised carrier.", "The remaining notes are on the crystal's structure and ground state.", "The crystal lies 10 meV per atom above another structure of this formula, a measured one (COD 1528398) in space group Pnma."]}, "run_times": {"this_property": ["Our DFT code, r²SCAN single point (10 atoms, 75 k-points): 4 s on 4 vCPUs (AMD EPYC).", "Our DFT code, HSE06 single point with band energies (10 atoms, 75 k-points, bands at 3 k-points): 31 s on 16 vCPUs (AMD EPYC).", "Our DFT code, r²SCAN single point with band energies (10 atoms, 5×5×5 k-mesh, bands at 4 k-points): 5 s on 4 vCPUs (AMD EPYC).", "Our DFT code, r²SCAN DFPT Γ-point phonons, permittivity and Born charges with their ground state (10 atoms, 75 k-points, further k-points of its own for the field's response): 15 s on 16 vCPUs (AMD EPYC).", "pydefect, finite-size charge corrections, 15 runs: 2 to 3 s each on 4 vCPUs (AMD EPYC), summing to 31 s.", "Its runs, timed or not, include those on the perfect crystal, and any on an element, but not those behind its hull of competing phases."]}}